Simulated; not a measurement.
{"formula": "Sr3AsN", "space_group": "Pm-3m", "property": "relaxed structure and formation energy", "method": {"name": "r²SCAN+rVV10", "program": "dft", "known_error": "On compounds with a large volume per atom in our tests, it missed measured formation enthalpies by 0.06 eV per atom and volumes by 1.7% on average. Its competing phases and elements may have used any of our builds. Put on one zero, their energies agreed within 0.13 meV per atom in nine of ten, but about one magnetic run in fifty ended in another state."}, "notes": ["A learned potential took the relaxation's first steps, and DFT finished it. No distortion of lower symmetry was looked for, except any that an order of spins or orbitals brings, so the crystal may be unstable against one.", "The hull is built from a list of measured and predicted phases of these elements, in the same method. Most of those were relaxed by a learned potential and then loosely by DFT, which in a few left the potential's cell as it was.", "The formation energy is relative to fcc Sr (ferromagnetic in r²SCAN+rVV10, unlike the real metal; the moments lower that metal by about 8 meV per Sr atom), grey As and N₂ molecules.", "The relaxed crystal is itself among the listed phases, one from the Materials Project."], "caution": "Some of these results are doubtful; see the notes after them.", "values": {"formation_energy_eV_per_atom": -1.111, "energy_above_hull_meV_per_atom": 27, "cohesive_energy_eV_per_atom": 3.85, "band_gap_eV": 0.73, "gap_is_direct": true, "least_direct_gap_eV": 0.73, "density_g_per_cm3": 4.49, "volume_Å3_per_atom": 25.99, "magnetic_order": "none", "dimensions_of_bonding": 3, "is_polar": false, "nearest_neighbours_Å": {"Sr–N": 2.53, "Sr–As": 3.58}, "neighbours": {"Sr": "2 N at 2.53 Å (180° apart), 8 Sr at 3.58 Å and 4 As at 3.58 Å [SrN₂As₄ octahedron, uneven bonds]", "As": "12 Sr at 3.58 Å", "N": "6 Sr at 2.53 Å"}, "lowest_mixture_of_other_formulas": [{"formula": "Sr3As2", "space_group": "Pnma", "share_of_atoms": 0.5, "formation_energy_eV_per_atom": -1.357, "structure_is_by_analogy": true}, {"formula": "Sr2N", "space_group": "R-3m", "share_of_atoms": 0.3, "formation_energy_eV_per_atom": -0.724, "structure_is_from": "the Materials Project"}, {"formula": "SrN", "space_group": "C2/m", "share_of_atoms": 0.2, "formation_energy_eV_per_atom": -0.737, "structure_is_from": "the Materials Project"}], "energy_above_that_mixture_meV_per_atom": -68}, "structure": {"cell": {"a": 5.065}, "sites": [["Sr", "3c", 0, 0.5, 0.5], ["As", "1a", 0, 0, 0], ["N", "1b", 0.5, 0.5, 0.5]], "relaxed_in": "r²SCAN+rVV10", "before_relaxation": {"source": "a calculated one from the Materials Project", "space_group": "Pm-3m", "cell": {"a": 5.096}, "sites": [["Sr", "3c", 0, 0.5, 0.5], ["As", "1a", 0, 0, 0], ["N", "1b", 0.5, 0.5, 0.5]]}}, "notes_on_the_results": {"notes": ["Through its 4 As and 2 N, Sr shares faces with 8 Sr, edges with 4 Sr, and corners with 22 Sr (Sr–N/As–Sr 120 to 180°).", "The crystal lies 27 meV per atom above another structure of this formula, one built by analogy with a form of Ca₃AsN, in space group Pnma. That structure has a formation energy of −1.138 eV per atom and 26.0 Å³ per atom, and is listed with 20 atoms in its primitive cell. On its own mesh of k-points, that structure's gap is 1.1 eV in r²SCAN+rVV10.", "No moments survive from a start with parallel spins.", "The band gap is direct, at Γ.", "At its size, the gap in r²SCAN+rVV10 is typically 20 to 40% too narrow, by our tests, and can be under half the real one."]}, "run_times": {"relaxation_and_ground_state": ["r²SCAN+rVV10 single point, 2 runs (5 atoms): 4 s (5×5×5 k-mesh, spin-polarised) and 4 s (500 k-points) on 4 vCPUs (AMD EPYC 9R45).", "r²SCAN+rVV10 relaxation (5 atoms, 128 k-points, 4 steps): 4 s on 4 vCPUs (AMD EPYC 9R45).", "r²SCAN+rVV10 single point with band energies, 2 runs (5 atoms, 256 k-points): 4 s (bands at 2 k-points) and 6 s (bands at 44 k-points) on 4 vCPUs.", "Together these used 88 vCPU-seconds."]}}